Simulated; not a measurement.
{"formula": "Nd3Pd6Sb5", "space_group": "Pmmn", "property": "Mössbauer parameters", "of": {"nucleus": "121Sb"}, "method": {"name": "r²SCAN", "program": "our DFT code", "known_error": "In our tests its isomer shifts missed 16 measured ones by 0.5 mm/s on average, and its quadrupole couplings missed 83 measured ones of various elements, three of them Sb's, by 10% in the median."}, "notes": ["The parameters are for atoms at rest. Velocities are for the γ ray of 37.13 keV. The coupling is eQVzz, for the ground level's tabulated quadrupole moment Q of −543 mb (Stone, IAEA, INDC(NDS)-0833, 2021). A site's number counts its element's sites in the structure's order.", "The isomer shift is against InSb, from the density at the nucleus by a straight line that is fitted to the measured shifts of 16 sites. In our tests that line put InSb itself at +0.47 mm/s, and not at zero. How well it ranks similar crystals hasn't been tested. Any hyperfine field from the 4f moments of Nd is left out.", "Spin–orbit coupling is left out, which can move the gradients at and beside Sb. In our tests it moved some heavy elements' by next to nothing, and Bi's in Bi₂Se₃ by over half.", "The remaining notes are on the crystal's structure and ground state.", "Nd is calculated as trivalent, with its 4f electrons held in the core, so their moment and levels are left out. Its PAW file is pslibrary's, regenerated with an added f projector that was set by agreement with VASP.", "The ground state's values with spin–orbit coupling are our DFT code's without it, plus the changes that VASP finds in r²SCAN, since our DFT code can't add it with our PAW files that hold 4f electrons in the core."], "structure": {"origin_choice": 2, "cell": {"a": 4.447, "b": 13.443, "c": 10.211}, "sites": [["Nd", "2a", 0.25, 0.25, 0.2434], ["Nd", "4e", 0.25, 0.5765, 0.2462], ["Pd", "2b", 0.25, 0.75, 0.0138], ["Pd", "2b", 0.25, 0.75, 0.4776], ["Pd", "4e", 0.25, 0.0876, 0.9931], ["Pd", "4e", 0.25, 0.5681, 0.606], ["Sb", "2a", 0.25, 0.25, 0.8359], ["Sb", "4e", 0.25, 0.1229, 0.5218], ["Sb", "4e", 0.25, 0.5865, 0.8612]], "relaxed_in": "r²SCAN", "starting_structure": "a calculated one from the Materials Project"}, "values": {"sites": {"Sb1": {"isomer_shift_mm_per_s": 0.53, "quadrupole_coupling_mm_per_s": -7.67, "Vzz_1e21_V_per_m2": 17.5, "asymmetry": 0.13, "Vzz_axis": "along c"}, "Sb2": {"isomer_shift_mm_per_s": 1.01, "quadrupole_coupling_mm_per_s": -8.0, "Vzz_1e21_V_per_m2": 18.2, "asymmetry": 0.44, "Vzz_axis": "at 65° to its shortest bond (to Pd)"}, "Sb3": {"isomer_shift_mm_per_s": 2.04, "quadrupole_coupling_mm_per_s": -2.9, "Vzz_1e21_V_per_m2": 6.61, "asymmetry": 0.04, "Vzz_axis": "towards a neighbouring Pd"}}, "mean_isomer_shift_mm_per_s": 1.33}, "ground_state": {"method": "r²SCAN", "program": "our DFT code", "energy_above_hull_meV_per_atom": 0, "magnetic_order_without_4f_moments": "none"}, "notes_on_the_results": {"notes": ["By Löwdin's projections, Sb1's valence shell holds 1.59 s and 3.53 p electrons, of which the p orbital along the axis of Vzz holds 1.07 electrons, and the two across it 1.23 each on average; Sb2's valence shell holds 1.57 s and 3.56 p electrons, of which the p orbital along the axis of Vzz holds 1.07 electrons, and the two across it 1.24 each on average; Sb3's valence shell holds 1.50 s and 3.66 p electrons, of which the p orbital along the axis of Vzz holds 1.18 electrons, and the two across it 1.24 each on average. These counts move charge from anions to cations, so they compare only between sites with like neighbours, and to about 0.03 electron. In our tests an imbalance of under 0.2 electron followed the gradient poorly. In a few test crystals an s electron was worth about −19 mm/s of shift, and a p electron +1."]}, "run_times": {"this_property": ["Our DFT code, r²SCAN single point with electric field gradients, 2 runs (28 atoms): 50 s (162 k-points) and 56 s (84 k-points) on 16 vCPUs.", "Our DFT code, r²SCAN single point (28 atoms, 144 k-points): 81 s on 16 vCPUs (Intel Xeon).", "Together these used 50 vCPU-minutes."]}}